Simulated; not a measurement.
{"formula": "LiCu5I6", "space_group": "P3m1", "property": "orbital make-up of the electronic states", "method": {"name": "r²SCAN+rVV10, with Löwdin's projections of the states", "program": "our DFT code", "known_error": "In our tests on 61 crystals, our DFT code and VASP agreed within 0.05 eV on a centre and 1 point on a share nine times in ten, but another choice of orbitals often changes a share by 10 to 60% of itself, and typically moves a centre by 0.1 eV, or by 0.3 for an early metal's d and 0.7 for a metal's p."}, "notes": ["Our DFT code projects the states on free atoms' orbitals, made orthogonal by Löwdin's method, and our own script averages over energy, so counts and shares are approximate.", "A shell's centre is the mean energy of the middle 80% of its filled states, over all its element's atoms, and its marks are the means around their 10% and 90% points. Its count includes its share of the bonds, so a formally empty shell has one too.", "Energies are from the valence-band top, and states are counted down to −12 eV, or −17 for I 5p. A shell may have gaps between its marks, so its centre is a mean and needn't be a level. Weight in a distant band can pull a mark far out, and the centre too.", "The shares of the highest filled and the lowest empty state are means over any states that are degenerate with them. Those within 0.3 eV can differ, since a flatter band nearby can outweigh that state.", "These states are calculated without spin–orbit coupling, which would split I 5p.", "The remaining notes are on the crystal's structure and ground state.", "r²SCAN binds monovalent Cu in halides too weakly against divalent Cu and the metal, by 0.3 to 0.5 eV for each Cu atom in our tests against measurement. So it makes the real CuCl, CuBr and CuI unstable, and halides with less Cu too stable.", "r²SCAN+rVV10 puts Cu's and Ag's filled d levels too high, so such a compound's gap is typically 1 to 2 eV too narrow, and can close.", "With spin–orbit coupling a gap in r²SCAN+rVV10 is usually too narrow, so it needn't be nearer the real one than the gap without."], "caution": "Some of these results are doubtful; see the notes after them.", "structure": {"cell": {"a": 4.158, "c": 21.471}, "sites": [["Li", "1a", 0, 0, 0], ["Cu", "1b", "1/3", "2/3", 0.0749], ["Cu", "1b", "1/3", "2/3", 0.4034], ["Cu", "1b", "1/3", "2/3", 0.7366], ["Cu", "1c", "2/3", "1/3", 0.3389], ["Cu", "1c", "2/3", "1/3", 0.6723], ["I", "1a", 0, 0, 0.1247], ["I", "1b", "1/3", "2/3", 0.2836], ["I", "1b", "1/3", "2/3", 0.6167], ["I", "1b", "1/3", "2/3", 0.9521], ["I", "1c", "2/3", "1/3", 0.4589], ["I", "1c", "2/3", "1/3", 0.7922]], "relaxed_in": "r²SCAN+rVV10", "starting_structure": "a calculated one, made by putting other elements into a structure from the Materials Project or the Crystallography Open Database and relaxing it with the learned potential PET-OMat"}, "values": {"filled_shells": {"Cu 3d": {"electrons_per_atom": 9.9, "centre_eV": -1.67, "lower_mark_eV": -3.3, "upper_mark_eV": -0.7}, "I 5p": {"electrons_per_atom": 5.4, "centre_eV": -3.44, "lower_mark_eV": -5.2, "upper_mark_eV": -0.7}}, "shares_within_0.3_eV_of_the_valence_band_top_percent": {"Cu 3d": 52, "I 5p": 47, "the rest": 1}, "shares_within_0.3_eV_of_the_conduction_band_bottom_percent": {"I 5p": 22, "Cu 3d": 1, "the rest": 77}, "shares_of_the_highest_filled_state_percent": {"I 5p": 58, "Cu 3d": 42}, "shares_of_the_lowest_empty_state_percent": {"I 5p": 19, "Cu 3d": 1, "the rest": 80}}, "ground_state": {"method": "r²SCAN+rVV10", "program": "our DFT code", "energy_above_hull_meV_per_atom": 31, "magnetic_order": "none"}, "notes_on_the_results": {"notes": ["The rest of the states lies in shells that aren't named, such as most elements' outer s, or in no orbital, as between the atoms. At the conduction-band bottom it is so large that the named shells are a poor description. Most metals' empty p shells aren't projected on, so their neighbours' counts and shares take in part of that weight."]}, "run_times": {"this_property": ["Our DFT code, r²SCAN+rVV10 single point with density of states (12 atoms, 147 k-points, 675-point k-mesh for the density of states): 54 s on 16 vCPUs (Intel Xeon)."]}}